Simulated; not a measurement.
{"formula": "La3CoAlS7", "space_group": "P6_3", "property": "Raman spectrum", "method": {"name": "harmonic modes at Γ, from force constants by displacements in r²SCAN", "program": "The DFT code, with our own scripts for the modes and their symmetries", "known_error": "In our tests on 11 magnets with a gap, ten of them with a U, half of 62 measured Raman lines were met within 1.2%, and nine in ten within 3.8%."}, "notes": ["Only a few kinds of bond are examined in naming a mode's motion, so it may also stretch others.", "The magnetic order has less symmetry than the atoms, and the modes are averaged over its domains, so any splitting that it causes is left out.", "Scattering by magnons is left out.", "The remaining notes are on the crystal's structure and ground state.", "r²SCAN can choose the wrong magnetic order, or give one to a crystal that really has none."], "caution": "The crystal's structure or ground state is in some doubt; see the notes after the results.", "values": {"lines_allowed_by_symmetry": 34, "strongest_line_cm-1": null, "strongest_line_percent_of_area": null, "strongest_line_efficiency_1e-9_per_cm_per_sr": null, "total_efficiency_1e-9_per_cm_per_sr": null, "lines": [{"frequency_cm-1": 51, "symmetry": "A", "kinetic_energy_and_motion": "La 82%"}, {"frequency_cm-1": 71, "symmetry": "A", "kinetic_energy_and_motion": "Co 71%, La 15%"}, {"frequency_cm-1": 73, "symmetry": "E2", "kinetic_energy_and_motion": "La 86%"}, {"frequency_cm-1": 73, "symmetry": "E1", "kinetic_energy_and_motion": "La 89%"}, {"frequency_cm-1": 81, "symmetry": "E2", "kinetic_energy_and_motion": "La 65%, S 18%"}, {"frequency_cm-1": 95, "symmetry": "E1", "kinetic_energy_and_motion": "La 47%, Co 37%, S 15%"}, {"frequency_cm-1": 99, "symmetry": "E2", "kinetic_energy_and_motion": "La 52%, Co 32%, S 15%"}, {"frequency_cm-1": 113, "symmetry": "E1", "kinetic_energy_and_motion": "La 46%, S 34%, Co 17%"}, {"frequency_cm-1": 114, "symmetry": "E2", "kinetic_energy_and_motion": "La 53%, Co 30%"}, {"frequency_cm-1": 133, "symmetry": "A", "kinetic_energy_and_motion": "S 74%, Co 16%"}, {"frequency_cm-1": 141, "symmetry": "E1", "kinetic_energy_and_motion": "S 56%, La 24%, Al 18%"}, {"frequency_cm-1": 147, "symmetry": "E2", "kinetic_energy_and_motion": "S 56%, Al 27%"}, {"frequency_cm-1": 155, "symmetry": "A", "kinetic_energy_and_motion": "S 65%, La 27%"}, {"frequency_cm-1": 160, "symmetry": "E1", "kinetic_energy_and_motion": "S 81%, La 15%"}, {"frequency_cm-1": 172, "symmetry": "A", "kinetic_energy_and_motion": "La 87%"}, {"frequency_cm-1": 178, "symmetry": "E2", "kinetic_energy_and_motion": "S 82%, Co 16%"}, {"frequency_cm-1": 189, "symmetry": "E2", "kinetic_energy_and_motion": "S 83%"}, {"frequency_cm-1": 194, "symmetry": "A", "kinetic_energy_and_motion": "S 86%"}, {"frequency_cm-1": 195, "symmetry": "E1", "kinetic_energy_and_motion": "S 73%, Co 18%"}, {"frequency_cm-1": 206, "symmetry": "E1", "kinetic_energy_and_motion": "S 85%"}, {"frequency_cm-1": 214, "symmetry": "E2", "kinetic_energy_and_motion": "S 97%"}, {"frequency_cm-1": 220, "symmetry": "E2", "kinetic_energy_and_motion": "S 92%"}, {"frequency_cm-1": 224, "symmetry": "A", "kinetic_energy_and_motion": "S 92%"}, {"frequency_cm-1": 224, "symmetry": "E1", "kinetic_energy_and_motion": "S 92%"}, {"frequency_cm-1": 252, "symmetry": "E2", "kinetic_energy_and_motion": "S 93%"}, {"frequency_cm-1": 258, "symmetry": "A", "kinetic_energy_and_motion": "S 86%"}, {"frequency_cm-1": 259, "symmetry": "E1", "kinetic_energy_and_motion": "S 90%"}, {"frequency_cm-1": 272, "symmetry": "A", "kinetic_energy_and_motion": "S 91%"}, {"frequency_cm-1": 282, "symmetry": "E2", "kinetic_energy_and_motion": "S 98%"}, {"frequency_cm-1": 292, "symmetry": "E1", "kinetic_energy_and_motion": "S 94%"}, {"frequency_cm-1": 353, "symmetry": "A", "kinetic_energy_and_motion": "S 99%"}, {"frequency_cm-1": 425, "symmetry": "E1", "kinetic_energy_and_motion": "Al 59%, S 40%; stretches Al–S"}, {"frequency_cm-1": 441, "symmetry": "E2", "kinetic_energy_and_motion": "Al 59%, S 40%; stretches Al–S"}, {"frequency_cm-1": 472, "symmetry": "A", "kinetic_energy_and_motion": "Al 61%, S 39%; stretches Al–S"}], "optical_modes_by_where_symmetry_allows_them": {"Raman": "12E2", "Raman and infrared": "11A + 11E1", "neither Raman nor infrared": "12B"}}, "structure": {"cell": {"a": 10.153, "c": 6.127}, "sites": [["La", "6c", 0.1438, 0.3742, 0], ["Co", "2a", 0, 0, 0.292], ["Al", "2b", "1/3", "2/3", 0.4225], ["S", "2b", "1/3", "2/3", 0.7845], ["S", "6c", 0.0891, 0.2271, 0.5612], ["S", "6c", 0.1003, 0.5792, 0.2786]], "relaxed_in": "r²SCAN", "starting_structure": "a calculated one from the Materials Project"}, "ground_state": {"method": "r²SCAN", "program": "dft", "energy_above_hull_meV_per_atom": 7, "magnetic_order": "antiferromagnetic"}, "notes_on_the_results": {"notes": ["The lines' areas aren't calculated. The DFT code gives a magnet's only in a GGA, and in PBEsol without a U this one has no gap, or almost none.", "A separate calculation of its harmonic spectrum, by frozen waves, found no imaginary mode at its own wavevectors.", "The remaining notes are on the crystal's structure and ground state.", "In its magnetic order, a distortion shifts atoms by up to 0.04 Å, which is averaged out in the structure that is given.", "Without a U, the gap in r²SCAN of a compound with moments on an open d shell can be several times too narrow."]}, "run_times": {"this_property": ["r²SCAN finite-difference Γ-point phonons with their ground state (48 atoms, 18 k-points, spin-polarised): 3.6 h on 16 vCPUs (AMD EPYC).", "PBEsol single point (48 atoms, 12 k-points, spin-polarised): 14 s on 16 vCPUs (AMD EPYC).", "Together these used 57 vCPU-hours."]}}